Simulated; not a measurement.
{"formula": "Sc3HfCu2", "space_group": "P4mm", "property": "electric field gradients and quadrupole couplings", "method": {"name": "r²SCAN", "program": "dft", "known_error": "In our tests on 74 crystals, none a known magnet or with a U, 83 quadrupole couplings lay typically 10% from the measured ones, but small ones can be far off, and in four salts with nearly degenerate d orbitals Fe's Mössbauer splittings were mostly 1.6 to 3 times too large."}, "notes": ["The gradients are for atoms at rest. Vzz is the tensor's principal value of largest size. A coupling is the size of eQVzz/h, for the isotope's tabulated quadrupole moment Q (Stone, IAEA, INDC(NDS)-0833, 2021). A site's number counts its element's sites in the structure's order.", "Spin–orbit coupling is left out, which can move the gradients at and beside Hf. In our tests it moved some heavy elements' by next to nothing, and Bi's in Bi₂Se₃ by over half.", "The gradients are those of the magnetic state, whose order, uneven filling of the orbitals or slight distortion can give a site a gradient or an asymmetry that the structure's symmetry forbids. Where it makes a site's atoms differ, the largest is given. An NQR line leaves out the hyperfine field of that order, which would split it.", "The remaining notes are on the crystal's structure and ground state.", "r²SCAN can give a metal moments that are too large, or that the real one lacks, and can choose the wrong order."], "caution": "Some of these results are doubtful; see the notes after them.", "values": {"sites": {"Sc1": {"Vzz_1e21_V_per_m2": -0.55, "asymmetry": 0.0, "isotope": "45Sc", "quadrupole_coupling_size_MHz": 2.9, "highest_NQR_line_MHz": 0.622}, "Sc2": {"Vzz_1e21_V_per_m2": -0.01}, "Sc3": {"Vzz_1e21_V_per_m2": -0.44, "asymmetry": 0.0, "isotope": "45Sc", "quadrupole_coupling_size_MHz": 2.36, "highest_NQR_line_MHz": 0.507}, "Hf": {"Vzz_1e21_V_per_m2": 5.09, "asymmetry": 0.0, "isotope": "177Hf", "quadrupole_coupling_size_MHz": 415, "highest_NQR_line_MHz": 88.9}, "Cu1": {"Vzz_1e21_V_per_m2": -1.16, "asymmetry": 0.0, "Vzz_axis": "along c", "isotope": "63Cu", "quadrupole_coupling_size_MHz": 6.16, "highest_NQR_line_MHz": 3.08}, "Cu2": {"Vzz_1e21_V_per_m2": -0.56, "asymmetry": 0.0, "Vzz_axis": "along c", "isotope": "63Cu", "quadrupole_coupling_size_MHz": 3.0, "highest_NQR_line_MHz": 1.5}}}, "structure": {"cell": {"a": 3.21, "c": 11.241}, "sites": [["Sc", "1a", 0, 0, 0], ["Sc", "1a", 0, 0, 0.2945], ["Sc", "1b", 0.5, 0.5, 0.5068], ["Hf", "1b", 0.5, 0.5, 0.8027], ["Cu", "1a", 0, 0, 0.6563], ["Cu", "1b", 0.5, 0.5, 0.1512]], "relaxed_in": "r²SCAN", "starting_structure": "a calculated one from the Open Quantum Materials Database"}, "ground_state": {"method": "r²SCAN", "program": "dft", "energy_above_hull_meV_per_atom": 87, "magnetic_order": "ferromagnetic"}, "notes_on_the_results": {"notes": ["By Löwdin's projections, Cu1's d orbitals hold 9.67 electrons, and dxy + dx²−y² − (dxz + dyz)/2 − dz² is 0.00, with z along the axis of Vzz; Cu2's d orbitals hold 9.70 electrons, and dxy + dx²−y² − (dxz + dyz)/2 − dz² is 0.00, with z along the axis of Vzz. These counts move charge from anions to cations, so they compare only between sites with like neighbours, and to about 0.03 electron. A positive imbalance makes Vzz more positive, but uneven p orbitals, which aren't counted, often outweigh it.", "At Sc1, Sc2, Sc3 and Hf, a coarser mesh of k-points may change the gradient by up to a quarter, or by 0.04 × 10²¹ V/m² where it is small.", "At Sc2 the asymmetry comes out as 0.00, and 45Sc's coupling and highest NQR line as 0.035 and 0.008 MHz. Only Vzz is given as a value, and it shows only that the gradient is near zero, since in a metal so small a one may be mostly the k-mesh's noise."]}, "run_times": {"this_property": ["r²SCAN single point with electric field gradients, 2 runs (6 atoms, spin-polarised): 71 s (1,568 k-points) and 1.9 min (3,240 k-points) on 16 vCPUs (Intel Xeon).", "r²SCAN single point (6 atoms, 1,024 k-points, spin-polarised): 3.2 min on 4 vCPUs (Intel Xeon).", "Together these used 62 vCPU-minutes."]}}